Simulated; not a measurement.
{"formula": "K6O2IBr", "space_group": "P4/mmm", "property": "lattice thermal conductivity", "of": {"temperature_K": 600}, "method": {"name": "the phonons' Boltzmann equation with three-phonon, four-phonon and isotope scattering, and wave-like tunnelling between branches, on forces from r²SCAN+rVV10", "program": "The DFT code, phono3py 4.13 and FourPhonon 1.3, with our own scripts for the force constants", "known_error": "In our tests near 300 K, some in PBEsol, crystals that were too anharmonic for this method or had imaginary modes came out at 0.3 to 4 times the measured value."}, "notes": ["I and Br are ordered here on sites with like surroundings, over which a real sample may mix them at random. The conductivity is the ordered model's. Scattering by disorder is left out, so the disordered alloy's may be several times lower, above all where it mixes unlike masses.", "An element's sites are numbered in the order in which the structure lists them.", "Wavevectors q are in the reciprocal axes of the conventional cell.", "The values leave out spin–orbit coupling.", "The remaining notes are on the crystal's structure and ground state.", "The gap in r²SCAN+rVV10 is typically 20 to 30% too narrow, by our tests."], "caution": "Some of these results are doubtful; see the notes after them.", "structure": {"cell": {"a": 7.354, "c": 5.196}, "sites": [["K", "2e", 0, 0.5, 0.5], ["K", "4j", 0.2552, 0.2552, 0], ["O", "2f", 0, 0.5, 0], ["I", "1b", 0, 0, 0.5], ["Br", "1d", 0.5, 0.5, 0.5]], "relaxed_in": "r²SCAN+rVV10", "starting_structure": "a calculated one, made by putting other elements into a structure from the Materials Project or the Crystallography Open Database and relaxing it with the learned potential PET-OMat"}, "values": {"conductivity_W_per_m_K": null}, "ground_state": {"method": "r²SCAN+rVV10", "program": "dft", "energy_above_hull_meV_per_atom": 2, "magnetic_order": "none"}, "notes_on_the_results": {"notes": ["The conductivity isn't settled, since in displacements as large as thermal motion's at 600 K the cubic forces are 37.6% of the harmonic ones, and we trust force constants of the lattice at rest only up to 30%. The fitted force constants give no imaginary phonon.", "Its phonons' widths are on average 43.8% of their frequencies, counting none as over 100%, where we trust this perturbation theory only up to 8%. Without four-phonon scattering, whose calculated rates are unsure once they are so high, the mean width would be 13.6%. The solution itself came to 0.35 W/(m K), as a mean over directions. That and the figures below may be far off, and count as no values. In our tests, crystals that were too anharmonic mostly came out at 0.4 to 0.9 times their measured conductivities, but CuI at 4 times. The force constants were fitted to the forces in 82 randomly displaced supercells, with Born charges found by perturbation theory with r²SCAN.", "By direction, the solution came to 0.35 W/(m K) in the plane of a and b, and 0.36 along c.", "The heat capacity is 1.46 MJ/(m³ K). In displacements as large as classical thermal motion's, the cubic forces are 38% of the harmonic ones. The strongest bonds set that figure, which says little of a loosely held atom. Over all the modes, most of which carry little heat, the phonons' widths are on average 43.8% of their frequencies, and would be 13.6% without four-phonon scattering. Four-phonon collisions make 42% of the scattering of those that carry the heat.", "Half of the heat is carried by phonons below 129 cm⁻¹, and nine tenths below 261, in a spectrum that reaches 333 and whose widest gap runs from 224 to 251. Half is carried by free paths of over 0.81 nm, in modes that hold 4.9% of the heat capacity. Half is carried by phonons that are faster than 1.9 km/s, and half by those that live longer than 0.46 ps. These medians follow whichever modes still carry the heat, so more scattering can raise them.", "By frequency, in steps of 50 cm⁻¹ from zero, the shares of the heat are 31, 9, 32, 14, 2 and 9%, with 2% above 300. By branch, counted from the lowest at each wavevector, the first 6 carry 11, 10, 9, 1, 0 and 0%, and the other 24 together 68%.", "These are the 8 modes with the largest shares of the heat on this mesh of 891 wavevectors, each with its number of equivalent wavevectors, its frequency, speed and lifetime, and their joint share: branch 3 at q = (1/9, 0, 1/11), ×8, 28 cm⁻¹, 3.2 km/s, 1.8 ps, 2.3%; branch 3 at q = (1/9, 0, 0), ×4, 19 cm⁻¹, 3.7 km/s, 2.6 ps, 2.2%; branch 2 at q = (1/9, 0, 0), ×4, 13 cm⁻¹, 2.5 km/s, 4.1 ps, 1.7%; branch 3 at q = (0, 0, 1/11), ×2, 24 cm⁻¹, 3.6 km/s, 3.2 ps, 1.6%; branch 1 at q = (1/9, 0, 0), ×4, 10 cm⁻¹, 2.0 km/s, 6.2 ps, 1.6%; branch 1 at q = (1/9, 0, 1/11), ×8, 18 cm⁻¹, 2.2 km/s, 2.5 ps, 1.5%; branch 2 at q = (1/9, 0, 1/11), ×8, 19 cm⁻¹, 2.3 km/s, 2.0 ps, 1.3%; branch 3 at q = (1/9, 1/9, 1/11), ×8, 33 cm⁻¹, 2.9 km/s, 1.3 ps, 1.1%. The modes nearest Γ also stand for the longer waves that the mesh misses, so their shares, and those of the lowest frequencies, depend on the mesh. The four-phonon rates are sampled at random, so the lifetime and share of a mode that is scattered mostly that way can be far off.", "It would be 54% higher without four-phonon scattering, the same with one isotope of each element, and the same by relaxation times. Tunnelling between modes gives 50% of it, or 0.18 W/(m K), which is left out of the shares of the heat above. Our own correction for the longest sound waves, which phono3py's mesh samples poorly, gives 3% of the conductivity. In grains of 100 nm, whose walls scatter every phonon, it is 0.35 W/(m K), or 100% as much. That includes 0.18 W/(m K) of tunnelling, which was calculated again with the walls' scattering added to the modes' widths. Of the heat in those grains, tunnelling aside, half is carried below 130 cm⁻¹ and nine tenths below 262, and the lowest three branches carry 29%. With tunnelling, the conductivity within such a grain is 0.35 W/(m K) along a, 0.35 along b and 0.36 along c. Tunnelling isn't calculated again for the mean values without four-phonon scattering and with one isotope of each element, but is held at 0.18 W/(m K).", "By the fitted force constants, the lowest optical mode at Γ is 38 cm⁻¹, moving the atoms mostly perpendicular to c, with 100% of its kinetic energy on K (100% on K2); and the lowest mode of the waves that double the cell, at A, is 20 cm⁻¹, with 100% of its kinetic energy on K (57% on K1 and 43% on K2). Under 40 cm⁻¹ the fit can be off by tens of cm⁻¹, and can hide a weak instability. A mode can be low because its atoms are heavy, so these shares needn't show which atom is held most loosely.", "At 600 K its phonons are strongly damped. Heat then also shifts their frequencies, which is left out, and can change the value by a third or more.", "A separate calculation of its harmonic spectrum, by frozen waves, found no imaginary mode at its own wavevectors."]}, "run_times": {"this_property": ["Drawing of randomly displaced supercells: 1 s on 4 vCPUs (AMD EPYC).", "r²SCAN+rVV10 single point, 86 runs: from 5 s (30 atoms, 2×2×2 k-mesh) to 43 s (50 atoms, 12 k-points) on 16 vCPUs, summing to 30 min.", "r²SCAN DFPT permittivity and Born charges with their ground state (10 atoms, 72 k-points, further k-points of its own for the field's response): 12 s on 16 vCPUs (AMD EPYC).", "phono3py and FourPhonon, phonon Boltzmann transport with three-phonon scattering and randomly sampled four-phonon processes, after a fit of force constants to given forces (10 atoms, 891 three-phonon q-points): 1.9 min on 16 vCPUs (Intel Xeon).", "Together these used 8.7 vCPU-hours."]}}